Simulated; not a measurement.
{"title": "Diffusion of Sc through Ru₂Al₃, by Ru vacancies", "series": ["Guests in Ru₂Al₃, on the Ru site", "Sc in intermetallic compounds, on a host atom's site"], "method": "Plane-wave PAW DFT in our DFT code, in a neutral periodic cell of the ideal crystal, of fixed size, at 0 K, with no zero-point energy or spin–orbit coupling. The learned potential PET-MAD-S 1.6 proposed starting structures, and gives none of the values. r²SCAN relaxed them with quicker settings: a 2×2×2 k-mesh, a smearing of 0.2 eV, coarser grids, larger cores for a host's late metals, and plane waves that fade out around 390 eV. r²SCAN's energies are single points at those structures, on a 5×5×5 mesh (interpolated from a coarser one) with that cutoff at 450 eV and a search for lower electronic and magnetic states, and are extrapolated from a smearing of 0.1 eV to none. PBEsol, RPBE and optB86b-vdW gave single points on the coarse mesh, with spin only where r²SCAN has moments and with those structures stretched to each one's own lattice, and take r²SCAN's correction for the mesh.", "search": "The potential found 16 forms and tried 50 paths between them. r²SCAN then made 10 relaxations, screened the saddles that could matter by single points, and made 5 climbing-image elastic bands, from bent starts. No saddle's vibrations were calculated. The search allows one vacancy, within 5.5 Å of the guest, and at most one host atom on a wrong site, so it leaves out clusters of vacancies. This is diffusion through the perfect lattice, while in a real film grain boundaries are often much faster.", "definitions": "The migration barrier is the highest saddle of the lowest path found on which the guest can travel without end, over the defect's lowest form. The pair has to travel as a whole, so the vacancy must also get round the guest, or leave it and come back. A binding energy is positive where the two attract. The activation energies are the highest saddle over the lone guest on its site, with and without the cost of making the vacancy, and hold at low temperature while few guests are paired. But where a vacancy costs less than the binding energy, most guests on these sites are paired in equilibrium, so the one with equilibrium vacancies counts from the pair, and equals the migration barrier. Clusters aren't allowed for. A guest that prefers another sort of site has to pay that difference too. A removed host atom goes to a reservoir at either of two limits. Each is where the host meets that pure element (hexagonal close-packed Ru; face-centred cubic Al) or, if that comes first, where the other element's vacancies cost nothing. Each method has its own limits, which are named as in r²SCAN. These are outer bounds, which ignore antisites, the host's other compounds and any that the guest would form. A relaxation volume is by how much the defect would swell the crystal at a fixed shape (which the bulk modulus also assumes), and directions are on the conventional cell's three axes.", "known_errors": "Against measurements, the main method's activation energies with equilibrium vacancies, taken at a pure element's chemical potential or midway between the two and not at these records' narrower limits, were 51% off on average (2.25 eV, and at worst 101% too high, for Mo in MoSi₂) for 10 cases in TiC, ZrC, NbC, NiAl, MoSi₂, TiSi₂, CoSi₂ and TiN, and 9 were too high. That misses our mark for the values. The other functionals erred alike. The cell's size and the search's limits explain a part. The rest, which wasn't tested, is probably that real samples are off stoichiometry, and diffuse by clusters of defects or along boundaries. So diffusion in a real film may be many decades faster. The barrier wasn't checked apart from the other terms. In tests, a final mesh 1.6 times as dense moved 9 barriers by 0.01 eV on average (0.4% of their size, and 0.03 eV at most), and 21 vacancies' formation energies by 0.03 eV on average (1.4% of their size, and 0.13 eV at most). Cells of twice the size moved 14 barriers by 0.09 eV on average (3.0% of their size, and 0.39 eV at most), and 12 vacancies' formation energies by 0.07 eV on average (2.3% of their size, and 0.29 eV at most). VASP in our DFT code's place moved 7 barriers by 0.01 eV on average (0.3% of their size, and 0.02 eV at most), and 4 vacancies' formation energies by 0.01 eV on average (0.3% of their size, and 0.02 eV at most). The search can miss a lower path or form. Of 53 routes that a test searched again, twice as hard and with other potentials, 4 ended with a saddle or a resting form over 0.1 eV lower, and 2 with one that much higher, by up to 23% of the barrier. Binding energies are less sure in proportion. The denser mesh moved 7 of them by 0.03 eV on average (9% of their size, and 0.06 eV at most), and the larger cells moved 10 by 0.04 eV (10%, and 0.14 eV at most).", "doubts": ["Some of these results are doubtful; see the notes after them."], "host": {"name": "Ru₂Al₃", "structure": "Os₂Al₃ type", "space_group": "I4/mmm (139)", "r²SCAN lattice constants, Å": [3.077, 3.077, 14.287], "r²SCAN bulk modulus, GPa": 194, "supercell": "125 sites, at least 13.01 Å from their images", "formation energy, eV per atom": {"r²SCAN": -0.77, "PBEsol": -0.67, "RPBE": -0.67, "optB86b-vdW": -0.67}, "r²SCAN mean Bader charges, e": {"Ru": -2.96, "Al": 1.98}, "r²SCAN chemical potentials, in eV from the pure elements'": {"Ru-rich": {"Ru": 0.0, "Al": -1.28}, "Al-rich": {"Ru": -1.91, "Al": 0.0}}}, "values": {"migration barrier, eV": {"r²SCAN": 3.14, "PBEsol": 3.08, "RPBE": 2.85, "optB86b-vdW": 2.94}, "vacancy's formation energy, eV": {"against pure Ru": {"r²SCAN": 2.63, "PBEsol": 2.42, "RPBE": 2.33, "optB86b-vdW": 2.38}, "Ru-rich": {"r²SCAN": 2.63, "PBEsol": 2.42, "RPBE": 2.33, "optB86b-vdW": 2.38}, "Al-rich": {"r²SCAN": 0.71, "PBEsol": 0.74, "RPBE": 0.64, "optB86b-vdW": 0.71}}, "activation energy with equilibrium vacancies, eV": {"Ru-rich": {"r²SCAN": 5.33, "PBEsol": 5.14, "RPBE": 4.81, "optB86b-vdW": 4.99}, "Al-rich": {"r²SCAN": 3.42, "PBEsol": 3.47, "RPBE": 3.12, "optB86b-vdW": 3.31}}, "binding energy of the lowest pair, eV": {"r²SCAN": 0.43, "PBEsol": 0.35, "RPBE": 0.37, "optB86b-vdW": 0.33}, "activation energy at a fixed concentration of vacancies, eV": {"r²SCAN": 2.7, "PBEsol": 2.73, "RPBE": 2.48, "optB86b-vdW": 2.61}, "r²SCAN binding energy of a pair 5.3 Å apart, partly with the quicker settings, eV": -0.05, "the path's highest hop that moves the guest": {"in which": "the guest moves 3.23 Å", "its top over the lowest pair, eV": {"r²SCAN": 2.52, "PBEsol": 2.42, "RPBE": 2.3, "optB86b-vdW": 2.36}}, "directions": "That barrier is for travel within the (0 0 1) plane or any equivalent. A vacancy that goes further than 5.5 Å from the guest wasn't tried, and might open more directions at that barrier.", "migration barrier in all three dimensions (an upper bound), eV": {"r²SCAN": 8.86, "PBEsol": 8.58, "RPBE": 8.15, "optB86b-vdW": 8.33}, "agreement": "r²SCAN, PBEsol, RPBE and optB86b-vdW put the migration barrier from 2.85 to 3.14 eV, a spread of 9% of r²SCAN's value."}, "rates": {"about": "Each is log₁₀ of a rate in s⁻¹, as ν exp(−E/kT) with that functional's energy. ν is 3.9 THz, the frequency in a sine-shaped well of the limiting hop's r²SCAN height, length and mass. That leaves out the entropy and the number of equivalent hops, which can add two or more decades, and an error of 0.1 eV is 0.75 decades at 400 °C.", "one pair's passages over the highest saddle": {"100 °C": {"r²SCAN": -29.8, "PBEsol": -29.0, "RPBE": -25.8, "optB86b-vdW": -27.1}, "400 °C": {"r²SCAN": -10.9, "PBEsol": -10.5, "RPBE": -8.7, "optB86b-vdW": -9.4}, "800 °C": {"r²SCAN": -2.1, "PBEsol": -1.9, "RPBE": -0.8, "optB86b-vdW": -1.2}}}, "the lowest form, in r²SCAN": {"form": "The guest is on a site of Ru, 0.5 Å from its centre. Empty site: Ru (2.5 Å from the guest).", "guest's nearest atoms' distances, Å": {"Al": [2.72, 2.72, 2.72, 2.72, 2.81, 2.82, 2.82, 2.82, 3.4], "Ru": [3.06, 3.06, 3.06, 3.06]}, "guest's moment, μB": 0.0, "relaxation volume, Å³": 8.6, "atoms around the guest (x y z from it, Å)": "Al -1.78 -1.78 -1.03; Al -1.78 1.78 -1.03; Al 1.78 1.78 -1.03; Al 1.78 -1.78 -1.03; Al -1.54 1.54 1.78; Al -1.54 -1.54 1.78; Al 1.54 -1.54 1.78; Al 1.54 1.54 1.78; Ru -3.02 0.00 0.47; Ru 0.00 -3.02 0.47; Ru 0.00 3.03 0.47; Ru 3.03 0.00 0.47; Al 0.00 0.00 3.40"}, "the highest saddle, in r²SCAN": {"on a hop in which": "an atom of Ru moves 3.08 Å", "that atom's nearest atoms' distances, Å": {"Al": [2.35, 2.35, 2.45, 2.45], "Sc": [2.85]}, "guest's nearest atoms' distances, Å": {"Al": [2.68, 2.68, 2.73, 2.73, 2.8, 2.8, 2.82, 2.82, 3.39], "Ru": [2.85, 2.96, 3.1, 3.11, 3.11]}, "guest's Bader charge, e": 1.4, "guest's Bader volume, Å³": 10.6, "guest's moment, μB": 0.0, "relaxation volume, Å³": 14.1, "atoms around the guest (x y z from it, Å)": "Al -1.90 1.64 -0.96; Al 1.90 1.64 -0.96; Al -1.77 -1.79 -1.05; Al 1.77 -1.79 -1.04; Al -1.56 1.48 1.79; Al 1.57 1.48 1.79; Al -1.52 -1.59 1.76; Al 1.53 -1.59 1.76; Ru 0.00 1.39 -2.49; Ru 0.00 2.93 0.42; Ru 0.00 -3.07 0.43; Ru -3.07 -0.08 0.50; Ru 3.07 -0.08 0.50; Al 0.00 -0.06 3.39"}, "path": {"about": "Energies here are r²SCAN's with the quicker settings, over form A, which is the lowest with the final ones. These hops can be repeated without end, and each round advances the guest by 2.18 Å along [1 -1 0] on average.", "forms": {"A": {"energy, eV": 0.0, "form": "The guest is on a site of Ru, 0.5 Å from its centre. Empty site: Ru (2.5 Å from the guest)."}, "B": {"energy, eV": 0.47, "form": "The guest is on a site of Ru, 0.26 Å from its centre. Empty site: Ru (4.1 Å from the guest)."}, "C": {"energy, eV": 0.44, "form": "The guest is on a site of Ru, 0.27 Å from its centre. Empty site: Ru (3.2 Å from the guest)."}}, "hops": [{"from": "A", "to": "B", "in which": "an atom of Ru moves 3.08 Å", "top, eV": 3.04}, {"from": "B", "to": "C", "in which": "an atom of Ru moves 3.01 Å", "top, eV": 2.68}, {"from": "C", "to": "C", "in which": "the guest moves 3.23 Å", "top, eV": 2.5}, {"from": "C", "to": "B", "in which": "an atom of Ru moves 3.01 Å", "top, eV": 2.68}, {"from": "B", "to": "A", "in which": "an atom of Ru moves 3.08 Å", "top, eV": 3.04}]}, "notes_on_the_results": {"doubts": ["The final run for another saddle fell 0.04 eV into another electronic or magnetic state, and the atoms weren't relaxed again.", "A host atom's hop limits the path, and atoms can take wrong sites well under its top. Cycles with two host atoms on wrong sites weren't tried, so the barrier is an upper bound."]}, "run_times": ["r²SCAN relaxation of the perfect supercell, in our DFT code (125 atoms): 48 s on 16 vCPUs (AMD EPYC).", "r²SCAN single points at the full cutoff, on the fine mesh with a search for lower electronic states, and on the coarse mesh, in our DFT code, 7 runs (124 to 125 atoms): 29 to 48 s each on one H100.", "single points in PBEsol, RPBE, optB86b-vdW, in our DFT code, 4 runs (124 to 125 atoms): 10 to 37 s each on one H100.", "relaxations of a reference crystal or molecule in each functional, in our DFT code, 8 runs (1 to 5 atoms): 5 to 53 s each on 8 vCPUs (AMD EPYC).", "a search for forms and paths with the learned potential PET-MAD-S 1.6, which only proposes structures (124 atoms): 981 s on 8 vCPUs (Intel Xeon).", "a stretch of the search for the lowest path, which is many r²SCAN relaxations and elastic bands, in our DFT code (124 atoms): 83 s on one H100.", "a search for single sites' forms with the learned potential PET-MAD-S 1.6, which only proposes structures, 2 runs (124 to 125 atoms): 84 to 248 s each on 4 vCPUs (AMD EPYC, Intel Xeon).", "r²SCAN relaxations of one site, in our DFT code, 2 runs (124 to 125 atoms): 71 to 99 s each on 8 vCPUs (AMD EPYC, AMD EPYC 9755)."]}